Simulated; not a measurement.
{"formula": "Sr2V2O7", "space_group": "C2/m", "property": "point defect", "of": {"defect": "F on O's site", "site": ["O", "4i", 0.3717, 0, 0.7096]}, "method": {"name": "HSE06 supercell at one k-point, with the atoms held where r²SCAN left them after a search in PBEsol, and corrected for its size", "program": "VASP 6.6.1, with our DFT code for the band gap and the permittivities, and pydefect 0.10.1 for the correction"}, "notes": ["Only the nearest neighbours are listed, so longer bonds may be left out.", "In such a compound of V, HSE06's gap may be too wide as well as too narrow, and the levels' depths err with it.", "The remaining notes are on the crystal's structure and ground state.", "In our tests on thirteen oxides of pentavalent V, the gap in r²SCAN was from 13% narrower than the measured one to 30% wider, and more often wider."], "caution": "Some of these results are doubtful; see the notes after them.", "values": {"host_band_gap_eV": 4.89, "stable_charges": [1, 0], "transition_levels": [{"charges": "+1/0", "above_valence_band_eV": 2.79, "below_conduction_band_eV": 2.11}]}, "structure": {"cell": {"a": 7.604, "b": 9.711, "c": 4.994, "beta": 101.29}, "sites": [["Sr", "4g", 0, 0.3012, 0], ["V", "4i", 0.2186, 0, 0.4168], ["O", "2c", 0, 0, 0.5], ["O", "4i", 0.3717, 0, 0.7096], ["O", "8j", 0.2408, 0.143, 0.2331]], "relaxed_in": "r²SCAN", "starting_structure": "a calculated one from the Alexandria database"}, "ground_state": {"method": "r²SCAN", "program": "our DFT code", "energy_above_hull_meV_per_atom": 26, "magnetic_order": "none"}, "notes_on_the_results": {"notes": ["Charges from +1 to −1 were calculated, in a supercell of 55 atoms whose images lie 9.7 Å apart. There, at one mean-value k-point, away from Γ, VASP relaxed eleven defect structures with PBEsol, and then, with r²SCAN, the best at each charge that the defect held. A relaxation stops, often at its first step in the second functional, once it is predicted to gain under 4 meV more in the first or 8 meV in the second, and that gain is counted. One that runs out of steps may have up to 50 meV left. The size correction (after Kumagai and Oba) uses a static permittivity of 7.9 to 9.2 by axis. Of three sites it is on the one that is lowest at a charge of +1, by 0.03 and 0.91 eV in PBEsol. Its other charges were started only there, and on another site its levels may differ.", "VASP then ran HSE06 on two of the defect's structures and on the perfect cell, with the atoms held. Those are the states that were stable in r²SCAN or might become so, and the hybrid hasn't tested any other charge. The valence-band top is the perfect cell's highest level, moved by r²SCAN's step from its k-point to the true top, and the gap of 4.9 eV is HSE06's by our DFT code.", "As the Fermi level rises through the gap, the defect's charge goes from +1 to 0. (+1/0) lies 2.79 eV above the valence-band top and 2.11 eV below the conduction-band bottom. No negative state was found to be stable in the gap.", "Counting from the valence-band top, the study from r²SCAN's energies, in the same gap, has (+1/0) at 3.10 eV.", "At a charge of +1, it has 1 V at 1.82 Å and 2 Sr at 2.59 Å, where O had 1 V at 1.68 Å and 2 Sr at 2.50 Å. At a charge of 0, with one unpaired electron and 88% of the atoms' spin on one V, it has 1 V at 1.91 Å and 2 Sr at 2.49 Å, where O had 1 V at 1.68 Å and 2 Sr at 2.50 Å.", "At a charge of +1, HSE06 leaves a force of 0.7 eV/Å, net of any in the perfect cell, on an atom, so that state might gain up to some tenths of an eV by relaxing.", "At a charge of −1 the extra electrons spread widely from each of the search's usual starting structures that settled in PBEsol, whose conduction band lies too low. A DX centre isn't ruled out.", "The remaining notes are on the crystal's structure and ground state.", "The crystal lies 26 meV per atom above another structure of this formula, in space group P4_1."], "on_the_method": {"known_error": "Twenty donors' levels were 0.13 eV from measured ones on average, but the eight deeper than 0.1 eV were 0.3 off and the worst 1.2."}}, "run_times": {"this_property": ["Our DFT code, r²SCAN single point (11 atoms, 48 k-points): 9 s on 4 vCPUs (AMD EPYC).", "Our DFT code, HSE06 single point with band energies (11 atoms, 36 k-points, bands at 4 k-points): 41 s on 16 vCPUs (AMD EPYC).", "Our DFT code, r²SCAN single point with band energies (11 atoms, 135 k-points, bands at 4 k-points): 10 s on 4 vCPUs (AMD EPYC).", "Our DFT code, r²SCAN DFPT Γ-point phonons, permittivity and Born charges with their ground state (11 atoms, 48 k-points, further k-points of its own for the field's response): 23 s on 16 vCPUs (AMD EPYC).", "pydefect, finite-size charge corrections, 12 runs: 2 to 3 s each on 4 vCPUs, summing to 25 s.", "Its runs, timed or not, include those on the perfect crystal, and the semilocal search for the defect's structures."]}}